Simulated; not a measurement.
{"formula": "FeTh2Se5", "space_group": "C2/c", "property": "electric field gradients and quadrupole couplings", "method": {"name": "r²SCAN", "program": "dft", "known_error": "In our tests on 74 crystals, none a known magnet or with a U, 83 quadrupole couplings lay typically 10% from the measured ones, but small ones can be far off, and in four salts with nearly degenerate d orbitals Fe's Mössbauer splittings were mostly 1.6 to 3 times too large."}, "notes": ["The gradients are for atoms at rest. Vzz is the tensor's principal value of largest size. A coupling is the size of eQVzz/h, for the isotope's tabulated quadrupole moment Q (Stone, IAEA, INDC(NDS)-0833, 2021). A site's number counts its element's sites in the structure's order.", "Spin–orbit coupling is left out, which can move the gradients at and beside Th. In our tests it moved some heavy elements' by next to nothing, and Bi's in Bi₂Se₃ by over half.", "We haven't compared a gradient at Th with measurement, so the known error doesn't cover it.", "The gradients are those of the magnetic state, whose order, uneven filling of the orbitals or slight distortion can give a site a gradient or an asymmetry that the structure's symmetry forbids. Where it makes a site's atoms differ, the largest is given. An NQR line leaves out the hyperfine field of that order, which would split it.", "The remaining notes are on the crystal's structure and ground state.", "r²SCAN can choose the wrong magnetic order, or give one to a crystal that really has none."], "caution": "Some of these results are doubtful; see the notes after them.", "structure": {"cell": {"a": 15.696, "b": 6.742, "c": 7.523, "beta": 97.34}, "sites": [["Fe", "4c", 0.25, 0.25, 0], ["Th", "8f", 0.1067, 0.219, 0.5821], ["Se", "4e", 0, 0.0785, 0.25], ["Se", "8f", 0.0908, 0.3773, 0.9327], ["Se", "8f", 0.2206, 0.0771, 0.312]], "relaxed_in": "r²SCAN", "starting_structure": "a calculated one from the Materials Project"}, "values": {"sites": {"Fe": {"Vzz_1e21_V_per_m2": -12.4, "asymmetry": 0.99}, "Th": {"Vzz_1e21_V_per_m2": -14.4, "asymmetry": 0.77, "Vzz_axis": "at 26° to its shortest bond (to Se)", "isotope": "229Th", "quadrupole_coupling_size_MHz": 1083, "highest_NQR_line_MHz": 297}, "Se1": {"Vzz_1e21_V_per_m2": 3.84, "asymmetry": 0.72}, "Se2": {"Vzz_1e21_V_per_m2": 8.5, "asymmetry": 0.64}, "Se3": {"Vzz_1e21_V_per_m2": 10.2, "asymmetry": 0.48}}}, "ground_state": {"method": "r²SCAN", "program": "dft", "energy_above_hull_meV_per_atom": 28, "magnetic_order": "antiferromagnetic"}, "notes_on_the_results": {"notes": ["Where the asymmetry is near 1, Vzz's sign and axis say little.", "The remaining notes are on the crystal's structure and ground state.", "Without a U, the gap in r²SCAN of a compound with moments on an open d shell can be several times too narrow."]}, "run_times": {"this_property": ["r²SCAN single point with electric field gradients (16 atoms, 100 k-points, spin-polarised): 1.7 min on 16 vCPUs (AMD EPYC)."]}}